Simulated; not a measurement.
{"formula": "Ho3Os4Ge13", "space_group": "Pm-3n", "property": "Bader charges", "method": {"name": "r²SCAN, with Bader's analysis of the density", "program": "our DFT code", "known_error": "In our tests on ten compounds of lanthanides with 4f in the core, our DFT code's charge on the lanthanide was 0.03 to 0.08 e higher than VASP's, and no other element's differed by more."}, "notes": ["Sites are numbered by element in the order of the structure's list, and are given only where an element's atoms differ by 0.05 e or more.", "A Bader charge is not an oxidation state: in a salt it's usually smaller, and in an alloy it also counts how the atoms share the space.", "Our own script averages the atoms' charges, and gives any maximum of the density on a bond between two like atoms of a non-metal or metalloid to those atoms.", "Electrons between the atoms, as in an electride, count as an atom's unless the density has a maximum there.", "The values leave out spin–orbit coupling.", "The remaining notes are on the crystal's structure and ground state.", "Ho is calculated as trivalent, with its 4f electrons held in the core, so their moment and levels are left out. Its PAW file is pslibrary's, regenerated with an added f projector that was set by agreement with VASP.", "The ground state's values with spin–orbit coupling are our DFT code's without it, plus the changes that VASP finds in r²SCAN, since our DFT code can't add it with our PAW files that hold 4f electrons in the core."], "structure": {"cell": {"a": 9.004}, "sites": [["Ho", "6c", 0.25, 0, 0.5], ["Os", "8e", 0.25, 0.25, 0.25], ["Ge", "2a", 0, 0, 0], ["Ge", "24k", 0, 0.1438, 0.296]], "relaxed_in": "r²SCAN", "starting_structure": "a calculated one from the Materials Project"}, "values": {"mean_charges_e": {"Ho": 1.69, "Os": -1.01, "Ge": -0.08}, "charges_of_unlike_sites_e": {"Ge1": -0.17, "Ge2": -0.07}, "mean_basin_volumes_Å3": {"Ho": 15.8, "Os": 20.4, "Ge": 18.2}}, "ground_state": {"method": "r²SCAN", "program": "our DFT code", "energy_above_hull_meV_per_atom": 31, "magnetic_order_without_4f_moments": "none"}, "run_times": {"this_property": ["Our DFT code, r²SCAN single point with Bader charges (40 atoms, 128 k-points): 65 s on 16 vCPUs (Intel Xeon)."]}}